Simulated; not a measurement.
{"property": "binding energies and charge levels of a defect pair", "host": "monoclinic HfO₂", "formula": "HfO2", "space_group": "P2_1/c", "defect": "Ca on a site of Hf next to In on a site of Hf", "symbol": "Ca_Hf–In_Hf", "method": "The defects' values and the gaps are calculated by DFT, and not measured. The main ones are the hybrid HSE06's, with PBE0's and r²SCAN's beside them where those were obtained. The program is the DFT code, a plane-wave PAW code, at 420 eV, with one mean-value k-point in each supercell. In every functional the cell is held at r²SCAN's lattice, and the host's sites and the distances between them are r²SCAN's. At each charge r²SCAN relaxed many starts in the small cell (sites, bonds made or broken, spins and random moves), and the best of those in the main cell. HSE06 then relaxed the best few at the charges that might be stable, with further starts where a carrier might settle on one atom. PBE0, whose gap is wider, relaxed HSE06's lowest states again. Charged cells have Kumagai and Oba's correction (Phys. Rev. B 89, 195205), by our own code, with the static permittivity. Band edges are the perfect crystal's in the same functional, a hybrid's from a coarse mesh plus r²SCAN's change to a fine one, and they aren't shifted to the measured gap. As a check of the size, r²SCAN's lowest structures were relaxed again in the large cell. There is no spin–orbit coupling, dispersion term or vibrational energy. Each run's spin is collinear and fixed. Open shells with no net spin were tried only on dangling bonds in a covalent crystal, or where some moments had turned over by themselves. Holes on separate anions were mostly tried only with parallel spins, so their net spin is undecided.", "known_error": "Against 60 measured levels of pairs, most of them in Si and none a deep one in an oxide, this method's HSE06 missed by 0.09 eV on average and by at most 0.42, so close levels or spins may be in the wrong order, and 14 of the 60 came out metastable or at or beyond a band's edge. Against 18 measured binding energies HSE06 missed by 0.21 eV on average and by at most 0.74, nearly always binding too strongly. Other functionals' values weren't checked against measurements. Levels in wide-gap oxides and nitrides are probably less sure, since they move with the share of exact exchange. The large cell moved about 95% of r²SCAN's levels and bindings by 0.09 eV or less, though it tends to move a layered host's further. Searching 61 defects again, with three times the random moves, found a lower state in HSE06 for 5 of them, by 0.2 to 0.5 eV, and at 7 of 183 stable charges.", "definitions": "The two parts are nearest neighbours of their kinds of site, and an interstitial lies beside its partner or on an atom beside it. A binding energy is the separate parts' energy less the pair's, so it's positive where they attract. At a fixed charge the parts share it in the cheapest way that their counted states allow, which may leave a hole (h⁺) or an electron (e⁻) to the crystal. At a given Fermi level each has its own stable charge, and electrons come and go at that level. A neutral defect is the lowest of its neutral state and its charged ones with their carriers given to the crystal, at the band's edge or self-trapped. Each charge has the lowest sites, shape and spin that were found for it, so a level may join states on unlike sites. Levels are thermodynamic. Stable charges, structures and unlabelled values are HSE06's. A level at or just beyond an edge is of a localised state, and may lie inside the real gap, above all where HSE06's is too narrow. Another functional's values are for the same charges, from its own valence band, and may lie outside its own gap. They're left out where no such state was obtained in it, or its lowest isn't counted. A state isn't counted if a carrier has over 30% of its weight spread on the far half of the atoms, so shallow, hydrogen-like levels are missing, and such a donor or acceptor shows as charged across the gap. Nor is one in which the host breaks down at an extreme charge, by joining its anions with more holes than the parts bring or by further atoms leaving their sites, though most that have a milder charge's shape do count, as do most pairs with v_O at +2. Such states weren't searched in full. A state's energy is its cell's less the perfect cell's, with its electrons exchanged at the valence band's top and no reservoir for its atoms. Its nearest atoms are in Å from its middle. An atom's moment is the spin in its share of the cell, which can be a neighbour's dangling bond's. A small v is a vacancy.", "notes_with_values_in_HSE06_unless_they_name_another_method": ["Some of these results are doubtful; see the notes after them."], "band_gap_eV": {"HSE06": 5.69, "PBE0": 6.45, "r2SCAN": 4.59}, "binding_energies": {"at_fixed_charge": [{"reaction": "Ca_Hf(0) + In_Hf(0) → Ca_Hf–In_Hf(0)", "binding_eV": {"HSE06": 0.91, "PBE0": 0.91, "r2SCAN": 0.73, "r2SCAN_in_the_large_cell": 0.75}}, {"reaction": "Ca_Hf(0) + In_Hf(-1) → Ca_Hf–In_Hf(-1)", "binding_eV": {"HSE06": 0.57, "PBE0": 0.57, "r2SCAN": 0.54, "r2SCAN_in_the_large_cell": 0.53}}, {"reaction": "Ca_Hf(-2) + In_Hf(-1) → Ca_Hf–In_Hf(-3)", "binding_eV": {"HSE06": -0.33, "PBE0": -0.33, "r2SCAN": -0.33, "r2SCAN_in_the_large_cell": -0.33}}], "by_fermi_level_in_HSE06": [{"fermi_level": "the host's own trapped hole's", "reaction": "Ca_Hf(0) + In_Hf(+1) + e⁻ → Ca_Hf–In_Hf(0)", "doubt": "Undecided, since in HSE06 it would move by -1.5 eV with the rearranged states that aren't counted.", "binding_eV": {"HSE06": 0.67}}, {"fermi_level": "mid-gap", "reaction": "Ca_Hf(-2) + In_Hf(-1) → Ca_Hf–In_Hf(-3)", "binding_eV": {"HSE06": -0.33}}, {"fermi_level": "the conduction band's bottom", "reaction": "Ca_Hf(-2) + In_Hf(-1) → Ca_Hf–In_Hf(-3)", "binding_eV": {"HSE06": -0.33}}], "between_neutral_defects_in_HSE06": {"binding_eV": {"HSE06": 0.91}, "with_their_carriers_in_the_crystal": []}, "further_apart_in_r2SCAN": {"charge": -3, "about": "Some pairings beyond nearest neighbours, on the nearest pair's kinds of site, each relaxed once at its spin, with no search. A negative energy means that it's bound more strongly.", "pairings": [{"sites_apart_Å": 4.54, "energy_above_the_nearest_pair_eV": {"r2SCAN": -0.08}}]}}, "stable_charges_in_HSE06": [0, -1, -3], "charge_transition_levels": [{"transition": "(0/-1)", "above_valence_band_eV": {"HSE06": 0.91, "PBE0": 1.29, "r2SCAN": 0.28, "r2SCAN_in_the_large_cell": 0.29}, "below_conduction_band_in_HSE06_eV": 4.78}, {"transition": "(-1/-3)", "above_valence_band_eV": {"HSE06": 1.67, "PBE0": 2.06, "r2SCAN": 0.83, "r2SCAN_in_the_large_cell": 0.84}, "below_conduction_band_in_HSE06_eV": 4.02}], "levels_of_metastable_charges_between": [{"transition": "(-1/-2)", "above_valence_band_eV": {"HSE06": 2.12, "r2SCAN": 1.13}, "below_conduction_band_in_HSE06_eV": 3.57}, {"transition": "(-2/-3)", "above_valence_band_eV": {"HSE06": 1.23, "r2SCAN": 0.53}, "below_conduction_band_in_HSE06_eV": 4.46}], "parts_alone": {"Ca_Hf": {"stable_charges_in_HSE06": [0, -2], "charge_transition_levels": [{"transition": "(0/-2)", "above_valence_band_eV": {"HSE06": 1.22, "PBE0": 1.6, "r2SCAN": 0.4, "r2SCAN_in_the_large_cell": 0.41}, "below_conduction_band_in_HSE06_eV": 4.47}], "levels_of_metastable_charges_between": [{"transition": "(0/-1)", "above_valence_band_eV": {"HSE06": 1.55, "PBE0": 1.93, "r2SCAN": 0.52, "r2SCAN_in_the_large_cell": 0.55}, "below_conduction_band_in_HSE06_eV": 4.13}, {"transition": "(-1/-2)", "above_valence_band_eV": {"HSE06": 0.89, "PBE0": 1.27, "r2SCAN": 0.27, "r2SCAN_in_the_large_cell": 0.26}, "below_conduction_band_in_HSE06_eV": 4.8}]}, "In_Hf": {"stable_charges_in_HSE06": [1, 0, -1], "charge_transition_levels": [{"transition": "(+1/0)", "above_valence_band_eV": {"HSE06": 0.35, "PBE0": 0.73}, "below_conduction_band_in_HSE06_eV": 5.34}, {"transition": "(0/-1)", "above_valence_band_eV": {"HSE06": 0.57, "PBE0": 0.95, "r2SCAN": 0.09, "r2SCAN_in_the_large_cell": 0.07}, "below_conduction_band_in_HSE06_eV": 5.11}]}}, "states": [{"method": "HSE06", "charge": 0, "stable_for_fermi_levels_eV": [0.0, 0.91], "net_spin_μB": 1, "structure": "One O lies between the sites, with 1 O at 1.32 Å, 2 Hf at 2.29 to 2.89 Å and 1 Ca at 2.33 Å. One Ca lies on a 7-fold site of Hf, with 7 O at 2.15 to 2.46 Å. One In lies on a 7-fold site of Hf, with 6 O at 2.10 to 2.31 Å. A 3-fold site of O is empty, 1.13 Å from the O, 2.21 Å from the Ca and 2.26 Å from the In. Its largest moments, in μB, are 0.45 on O, 0.37 on O and 0.11 on O.", "energy_eV": {"HSE06": 24038.704}, "of_which_Kumagai_Oba_correction_eV": 0, "nearest_atoms": ["O 0.48 0.41 1.17", "Ca -0.75 -1.51 0.70", "In -0.26 0.92 -1.93", "O 0.46 -0.16 2.36", "O 1.54 1.86 -1.39", "O 0.93 -0.72 -2.50", "O -0.93 2.35 -3.31", "O -1.42 -2.94 -0.77", "O -1.76 -0.22 -0.90", "O 1.24 -2.37 1.11", "O -1.84 -2.97 2.02", "Hf 2.43 1.33 0.39", "O -1.32 2.43 -0.61", "O -1.40 -0.25 -3.56", "O -2.23 -0.15 1.91", "O 1.10 2.76 1.07", "O 3.00 -0.20 1.75", "Hf -1.23 0.93 3.44", "O 0.57 1.97 3.70", "O 3.32 -0.26 -0.84"], "next_state_found": {"method": "HSE06", "higher_by_eV": {"HSE06": 0.09}, "net_spin_μB": 1, "structure": "One O lies between the sites, with 1 O at 1.31 Å, 1 Ca at 2.34 Å, 1 In at 2.35 Å and 1 Hf at 2.72 Å. One Ca lies on a 7-fold site of Hf, with 7 O at 2.15 to 2.46 Å. One In lies on a 7-fold site of Hf, with 7 O at 2.13 to 2.35 Å. A 3-fold site of O is empty, 1.27 Å from the O, 2.23 Å from the Ca and 2.16 Å from the In. Its largest moments, in μB, are 0.47 on O and 0.38 on O."}}, {"method": "HSE06", "charge": -1, "stable_for_fermi_levels_eV": [0.91, 1.67], "net_spin_μB": 0, "structure": "One O lies between the sites, with 1 O at 1.45 Å, 2 Hf at 2.23 to 2.61 Å and 1 Ca at 2.27 Å. One Ca lies on a 7-fold site of Hf, with 7 O at 2.20 to 2.37 Å. One In lies on a 7-fold site of Hf, with 6 O at 2.08 to 2.30 Å. A 3-fold site of O is empty, 1.28 Å from the O, 2.14 Å from the Ca and 2.26 Å from the In.", "energy_eV": {"HSE06": 24039.615}, "of_which_Kumagai_Oba_correction_eV": 0.311, "nearest_atoms": ["O 0.44 0.41 1.27", "Ca -0.69 -1.47 0.68", "In -0.27 0.89 -1.97", "O 0.37 -0.41 2.46", "O 1.52 1.81 -1.43", "O -0.92 2.33 -3.35", "O 0.92 -0.75 -2.54", "Hf 2.30 1.29 0.42", "O -1.78 -0.23 -0.95", "O -1.40 -2.94 -0.80", "O 1.27 -2.43 1.03", "O -1.32 2.43 -0.66", "O -1.84 -2.97 1.98", "O -1.40 -0.26 -3.61", "O -2.29 -0.15 1.83", "O 1.13 2.88 0.99", "Hf -1.12 0.89 3.31", "O 2.99 -0.23 1.74", "O 0.60 1.98 3.65", "O 3.30 -0.30 -0.86"], "next_state_found": {"method": "HSE06", "higher_by_eV": {"HSE06": 0.12}, "net_spin_μB": 0, "structure": "One O lies between the sites, with 1 O at 1.45 Å, 1 Ca at 2.28 Å, 1 Hf at 2.32 Å and 1 In at 2.38 Å. One Ca lies on a 7-fold site of Hf, with 7 O at 2.20 to 2.39 Å. One In lies on a 7-fold site of Hf, with 7 O at 2.11 to 2.38 Å. A 3-fold site of O is empty, 1.50 Å from the O, 2.16 Å from the Ca and 2.06 Å from the In."}}, {"method": "HSE06", "charge": -2, "stable_for_fermi_levels_eV": null, "net_spin_μB": 1, "structure": "One Ca lies on a 7-fold site of Hf, with 7 O at 2.19 to 2.42 Å. One In lies on a 7-fold site of Hf, with 7 O at 2.11 to 2.30 Å. Those two atoms are 4.13 Å apart. Its largest moments, in μB, are 0.89 on O.", "energy_eV": {"HSE06": 24041.732}, "of_which_Kumagai_Oba_correction_eV": 0.815}, {"method": "HSE06", "charge": -3, "stable_for_fermi_levels_eV": [1.67, 5.69], "net_spin_μB": 0, "structure": "One Ca lies on a 7-fold site of Hf, with 7 O at 2.19 to 2.40 Å. One In lies on a 7-fold site of Hf, with 7 O at 2.09 to 2.46 Å. Those two atoms are 3.95 Å apart.", "energy_eV": {"HSE06": 24042.958}, "of_which_Kumagai_Oba_correction_eV": 1.508, "nearest_atoms": ["Ca 0.20 -1.46 -1.32", "In -0.20 1.46 1.32", "O 1.59 0.41 1.61", "O 0.94 3.06 0.55", "O -1.02 0.13 -0.10", "O 2.10 -0.41 -0.99", "O 1.41 -3.16 -2.07", "O 0.55 2.17 3.28", "O -1.83 2.63 2.30", "O -0.52 0.06 -2.84", "O -1.35 -0.11 2.54", "O 1.00 -2.20 0.72", "O -1.48 -2.71 -0.24", "O -1.00 -2.63 -3.04", "O -1.43 2.66 -0.44"], "next_state_found": {"method": "HSE06", "higher_by_eV": {"HSE06": 0.1}, "net_spin_μB": 0, "structure": "One Ca lies on a 7-fold site of Hf, with 7 O at 2.18 to 2.43 Å. One In lies on a 7-fold site of Hf, with 7 O at 2.03 to 2.54 Å. Those two atoms are 3.88 Å apart."}}, {"method": "HSE06", "charge": -5, "stable_for_fermi_levels_eV": null, "net_spin_μB": 0, "structure": "One Ca lies on a 7-fold site of Hf, with 7 O at 2.19 to 2.41 Å. One In lies on a 7-fold site of Hf, with 7 O at 2.17 to 2.78 Å. Those two atoms are 4.00 Å apart.", "energy_eV": {"HSE06": 24055.457}, "of_which_Kumagai_Oba_correction_eV": 3.3}], "search": {"charges_tried": [-5, -4, -3, -2, -1, 0, 1, 2], "r2SCAN_relaxations_in_the_small_cell": 490, "r2SCAN_relaxations_in_the_main_cell": 55, "HSE06_relaxations": 52}, "host_crystal": {"lattice": "relaxed in r²SCAN", "primitive_cell_Å": ["5.1140 0.0000 -0.0063", "0.0000 5.1815 0.0000", "-0.8642 0.0000 5.2243"], "atoms_Å": ["Hf 0.8923 0.2168 1.5230", "Hf 3.3574 4.9648 3.6950", "Hf 3.7896 2.8075 1.0828", "Hf 0.4602 2.3740 4.1351", "O -0.1845 3.8465 2.7241", "O 4.4343 1.3350 2.4938", "O 4.0022 1.2557 5.1060", "O 0.2476 3.9258 0.1120", "O 1.6318 0.8613 3.4243", "O 2.6180 4.3202 1.7937", "O 2.1859 3.4521 4.4058", "O 2.0639 1.7294 0.8121"], "static_permittivity_in_r2SCAN_xx_yy_zz": [19.8, 18.3, 15.0], "supercells": {"small": {"atoms": 96, "nearest_image_Å": 10.6}, "main": {"atoms": 144, "nearest_image_Å": 12.4, "matrix": [[-1, 2, -1], [1, 2, 1], [2, -1, -1]], "k_point": [0.23, -0.23, -0.208]}, "large": {"atoms": 288, "nearest_image_Å": 15.9}}}, "notes_on_the_results": {"notes_with_values_in_HSE06_unless_they_name_another_method": ["Ca_Hf–In_Hf(0) has more of the host's atoms off their sites than at -3, so its further carriers may be held by the rearranged host as much as by the defect.", "Ca_Hf–In_Hf(-1) has more of the host's atoms off their sites than at -3, so its further carriers may be held by the rearranged host as much as by the defect.", "Ca_Hf–In_Hf(+1) has a state in which atoms of the host have joined or left their sites to take the further holes, which isn't counted. It would lie under the less positive charges for a Fermi level below 0.42 eV.", "Ca_Hf(0) has more of the host's atoms off their sites than at -2, so its further carriers may be held by the rearranged host as much as by the defect.", "Ca_Hf(+1) has a state in which atoms of the host have joined or left their sites to take the further holes, which isn't counted. It would lie under the less positive charges for a Fermi level below 0.74 eV.", "Ca_Hf(+2) has a state in which atoms of the host have joined or left their sites to take the further holes, which isn't counted. It would lie under the less positive charges for a Fermi level below 0.63 eV.", "In_Hf(+1) has a state in which atoms of the host have joined or left their sites to take the further holes, which isn't counted. It would lie under the less positive charges for a Fermi level below 0.79 eV. The state that is given lies 0.66 eV above it.", "In_Hf(+2) has a state in which atoms of the host have joined or left their sites to take the further holes, which isn't counted. It would lie under the less positive charges for a Fermi level below 0.59 eV.", "In HSE06 the host traps a hole by itself, 0.10 eV from the band's edge, so a further one that a defect holds no more than 0.05 eV deeper isn't counted."]}, "run_times": ["search of many r²SCAN relaxations, four at a time, in the small cell, 11 runs (96 atoms): 1,803 to 5,042 s each on 16 vCPUs (AMD EPYC, Intel Xeon).", "r²SCAN relaxation, in the main cell, 57 runs: 79 to 878 s each on 8 vCPUs (AMD EPYC).", "HSE06 band edges, in the primitive cell (12 atoms): 17 s on 32 vCPUs (AMD EPYC).", "r²SCAN band edges, in the primitive cell, 2 runs (12 atoms): 8 to 42 s each on 32 vCPUs (AMD EPYC).", "HSE06 relaxation, in the main cell, 53 runs: 7 to 48 s each on one H100.", "r²SCAN relaxation, in the large cell: 94 s on 32 vCPUs (AMD EPYC).", "r²SCAN relaxation, in the large cell, 4 runs: 7 to 19 s each on one H100.", "PBE0 relaxation, in the main cell, 5 runs: 6 to 15 s each on one H100.", "PBE0 band edges, in the primitive cell (12 atoms): 15 s on 32 vCPUs (AMD EPYC)."]}